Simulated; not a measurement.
{"formula": "Sr3Ga4O9", "space_group": "P-1", "property": "point defect", "of": {"defect": "O vacancy", "site": ["O", "2i", 0.3016, 0.6359, 0.9123]}, "method": {"name": "DD-RSH-CAM supercell at one k-point, with the atoms relaxed from where r²SCAN left them after a search in PBEsol, and corrected for its size, with r²SCAN's changes of energy in a larger supercell of 256 atoms", "program": "VASP 6.6.1, with our DFT code for the band gap and the permittivities, and pydefect 0.10.1 for the correction", "known_error": "Seven anion vacancies' levels were 0.2 eV from measured ones on average; those tests had no larger supercell and no relaxation in the hybrid."}, "notes": ["Only the nearest neighbours are listed, so longer bonds may be left out. An element's sites are numbered in the order in which the structure lists them.", "In our tests on nine oxides of Zn, Cd or main-group metals, DD-RSH-CAM's gap was always wider than the measured one, by 0.7 eV on average. So this gap may be too wide, and levels may lie nearer one edge or both than is given.", "The remaining notes are on the crystal's structure and ground state.", "The gap in r²SCAN is typically 20 to 30% too narrow, by our tests."], "caution": "Some of these results are doubtful; see the notes after them.", "values": {"host_band_gap_eV": 6.76, "stable_charges": [2, 0], "further_charges_may_be_stable": true, "transition_levels": [{"charges": "+2/0", "above_valence_band_eV": 4.13, "below_conduction_band_eV": 2.62}]}, "structure": {"cell": {"a": 6.752, "b": 8.037, "c": 9.721, "alpha": 85.1, "beta": 72.56, "gamma": 74.36}, "sites": [["Sr", "2i", 0.0587, 0.0521, 0.1889], ["Sr", "2i", 0.1855, 0.5684, 0.177], ["Sr", "2i", 0.3132, 0.2148, 0.4605], ["Ga", "2i", 0.2511, 0.7496, 0.4434], ["Ga", "2i", 0.3355, 0.5515, 0.7336], ["Ga", "2i", 0.3906, 0.1709, 0.8006], ["Ga", "2i", 0.4388, 0.8055, 0.919], ["O", "2i", 0.0195, 0.8168, 0.3761], ["O", "2i", 0.206, 0.3734, 0.7632], ["O", "2i", 0.2171, 0.7409, 0.6383], ["O", "2i", 0.2425, 0.0155, 0.8984], ["O", "2i", 0.292, 0.2423, 0.2027], ["O", "2i", 0.3016, 0.6359, 0.9123], ["O", "2i", 0.377, 0.5223, 0.371], ["O", "2i", 0.4104, 0.801, 0.1143], ["O", "2i", 0.4368, 0.8973, 0.3849]], "relaxed_in": "r²SCAN", "starting_structure": "a calculated one from the Materials Project"}, "ground_state": {"method": "r²SCAN", "program": "our DFT code", "energy_above_hull_meV_per_atom": 0, "magnetic_order": "none"}, "notes_on_the_results": {"notes": ["Charges from +2 to 0 were calculated, in a supercell of 96 atoms whose images lie 11.8 Å apart. There, at one mean-value k-point, away from Γ, VASP relaxed 20 defect structures with PBEsol, and then, with r²SCAN, the best at each charge that the defect held. A relaxation stops, often at its first step in the second functional, once it is predicted to gain under 4 meV more in the first or 8 meV in the second, and that gain is counted. One that runs out of steps may have up to 50 meV left. The size correction (after Kumagai and Oba) uses a static permittivity of 8.3 to 10.1 by axis. Each of three sites of O had its own search through the charges. The numbers here are for the site O6, on which the defect costs least in r²SCAN, to within 0.1 eV, in mid-gap. Of the nine sites that O has, only three were calculated.", "VASP then relaxed the perfect cell and three of the defect's structures in DD-RSH-CAM, on the same lattice. The perfect cell's atoms moved by up to 0.08 Å, which gained 0.56 eV, and the defect's structures were given the same moves beforehand. The valence-band top is the perfect cell's highest level, moved by r²SCAN's step from its k-point to the true top. The gap of 6.76 eV is DD-RSH-CAM's by our DFT code on r²SCAN's structure, plus the 0.16 eV by which relaxing widened it at the cell's k-point. DD-RSH-CAM's share of exact exchange falls from 100% at short range to 32% at long range, which is the inverse of the crystal's electronic permittivity, and is half way between at 0.4 Å.", "With r²SCAN, VASP also relaxed the states that are stable or nearly so in a larger supercell, of 256 atoms whose images lie 15.7 Å apart, and corrected them likewise. That changed their energies by +0.07 eV at +2, +0.03 eV at +1 and +0.02 eV at 0. DD-RSH-CAM wasn't run in that cell, and its energies at those charges are given the same changes.", "As the Fermi level rises through the gap, the defect's charge goes from +2 to 0. (+2/0) lies 4.13 eV above the valence-band top and 2.62 eV below the conduction-band bottom. It takes more than one electron at once (negative U), and there the charge +1 lies 0.65 eV higher. No negative state was found to be stable in the gap.", "Counting from the valence-band top, the study from r²SCAN's energies, in HSE06's gap of 4.6 eV, has (+2/0) at 2.47 eV. That puts (+2/0) 2.16 eV below HSE06's conduction-band bottom.", "At a charge of +2, one Ga atom nearby moves 1.1 Å away from the site, and then has 4 O at 1.80 to 1.99 Å, while one other Ga atom moves 0.8 Å away from the site. At a charge of 0, its 2 nearest Ga (at first 1.83 Å away) move about 0.25 Å inwards.", "The defect's own relaxation in DD-RSH-CAM gained 0.15 eV at +2, 0.10 eV at +1 and 0.08 eV at 0.", "No run was made at a negative charge, since the search stops where PBEsol shows no level of the defect's own for more electrons, so such a state isn't ruled out.", "The levels on the other sites are only for information, and are from r²SCAN's energies in the first supercell, counted from HSE06's valence-band top. On O8 it costs 0.31 eV more in mid-gap, and has (+2/0) at 2.14 eV. On O5 it costs 0.33 eV more in mid-gap, and has (+2/+1) at 1.82 eV; (+1/0) at 2.58 eV. Another site is within 0.1 eV of the cheapest somewhere in the gap, and its donor level may differ from the reported site's by over 0.25 eV, so the real crystal may have both sites' levels."]}, "run_times": {"this_property": ["Our DFT code, r²SCAN DFPT permittivity and Born charges with their ground state (32 atoms, 24 k-points, further k-points of its own for the field's response): 49 s on 16 vCPUs (AMD EPYC).", "Our DFT code, RPA@r²SCAN dielectric matrix at one q-point with its ground state (32 atoms, 2 k-points, 2,022 empty bands, 150 eV screening cutoff): 63 s on 16 vCPUs (AMD EPYC).", "Our DFT code, DD-RSH-CAM single point (32 atoms, 12 k-points): 4.8 min on 16 vCPUs (Intel Xeon).", "Our DFT code, DD-RSH-CAM's screened stand-in single point with band energies (32 atoms, 12 k-points, bands at 7 k-points): 6.5 min on 16 vCPUs (AMD EPYC).", "Our DFT code, r²SCAN single point (32 atoms, 24 k-points): 13 s on 4 vCPUs (Intel Xeon 6975P-C).", "Our DFT code, HSE06 single point with band energies (32 atoms, 12 k-points, bands at 7 k-points): 5.2 min on 16 vCPUs (AMD EPYC).", "Our DFT code, r²SCAN single point with band energies (32 atoms, 60 k-points, bands at 4 k-points): 36 s on 4 vCPUs (AMD EPYC 9R45).", "Our DFT code, r²SCAN DFPT Γ-point phonons, permittivity and Born charges with their ground state (32 atoms, 24 k-points, further k-points of its own for the field's response): 2.4 min on 16 vCPUs (AMD EPYC).", "pydefect, finite-size charge corrections, 22 runs: 1 to 4 s each on 4 vCPUs, summing to 55 s.", "Its runs, timed or not, include those on the perfect crystal, and the semilocal search for the defect's structures."]}}